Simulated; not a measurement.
{"formula": "CaAu2ZnGa", "space_group": "I-4m2", "property": "plasma frequency and Fermi velocity", "method": {"name": "r²SCAN", "program": "The DFT code and BoltzTraP2 26.3.1", "known_error": "In our tests on 28 metals, its plasma frequencies missed the measured ones by 13% in the median and were mostly too high, most of all in the magnets Fe and FeSn, at 1.7 and 2.6 times the measured."}, "notes": ["BoltzTraP2 interpolated the bands from 187 irreducible k-points. The sums over the Fermi surface are at 300 K, without spin–orbit coupling. The plasma frequency is Drude's, unscreened. All electrons are taken to have one mean free path λ, which isn't calculated. Correlations that make electrons heavier are left out."], "values": {"plasma_frequency_eV": 6.22, "rms_fermi_velocity_1e5_m_per_s": 8.25, "resistivity_times_mean_free_path_1e-16_ohm_m2": 11.0, "lowest_plasma_frequency_eV": 5.42, "highest_plasma_frequency_eV": 6.58, "resistivity_times_mean_free_path_along_best_axis_1e-16_ohm_m2": 9.62, "resistivity_times_mean_free_path_along_worst_axis_1e-16_ohm_m2": 15.7}, "structure": {"cell": {"a": 4.122, "c": 11.877}, "sites": [["Ca", "2a", 0, 0, 0], ["Au", "4e", 0, 0, 0.3849], ["Zn", "2c", 0, 0.5, 0.25], ["Ga", "2d", 0, 0.5, 0.75]], "relaxed_in": "r²SCAN", "starting_structure": "a calculated one from the Alexandria database"}, "ground_state": {"method": "r²SCAN", "program": "dft", "energy_above_hull_meV_per_atom": 15, "magnetic_order": "none"}, "notes_on_the_results": {"notes": ["The plasma frequency is 6.58 eV in the ab plane and 5.42 along c, with a root mean square of 6.22. On their own k-mesh, these sums have 0.44 states per eV and atom at the Fermi level.", "The resistivity times λ is 9.62 × 10⁻¹⁶ Ω m² in the ab plane and 15.7 along c, with a harmonic mean of 11.0."]}, "run_times": {"this_property": ["r²SCAN single point with band energies, 3 runs (5 atoms, 512 k-points): from 16 s (bands at 87 k-points) to 32 s (bands at 320 k-points) on 4 vCPUs (AMD EPYC), summing to 69 s.", "BoltzTraP2, band interpolation and Boltzmann transport, 2 runs (5 atoms, 5 bands): 11 s (187 irreducible k-points) and 12 s (87 irreducible k-points) on 4 vCPUs (AMD EPYC).", "Together these used 6.1 vCPU-minutes."]}}